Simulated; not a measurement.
{"formula": "Ta4CuP", "space_group": "P4/mcc", "property": "electric field gradients and quadrupole couplings", "method": {"name": "r²SCAN", "program": "dft", "known_error": "In our tests on 74 crystals, 83 quadrupole couplings of various elements lay typically 10% from the measured ones, and within 25% four times in five, though small ones can be far off."}, "notes": ["The gradients are for atoms at rest. Vzz is the tensor's principal value of largest size. A coupling is the size of eQVzz/h, for the isotope's tabulated quadrupole moment Q (Stone, IAEA, INDC(NDS)-0833, 2021).", "Spin–orbit coupling is left out, which can move the gradients at and beside Ta. In our tests it moved some heavy elements' by next to nothing, and Bi's in Bi₂Se₃ by over half."], "caution": "Some of these results are doubtful; see the notes after them.", "values": {"sites": {"Ta": {"Vzz_1e21_V_per_m2": 10.4, "asymmetry": 0.18, "isotope": "181Ta", "quadrupole_coupling_size_MHz": 795, "highest_NQR_line_MHz": 170}, "Cu": {"Vzz_1e21_V_per_m2": 0.67, "asymmetry": 0.0, "Vzz_axis": "along c (towards a neighbouring Cu)", "isotope": "63Cu", "quadrupole_coupling_size_MHz": 3.58, "highest_NQR_line_MHz": 1.79}, "P": {"Vzz_1e21_V_per_m2": 7.17, "asymmetry": 0.0}}}, "structure": {"cell": {"a": 6.108, "c": 5.024}, "sites": [["Ta", "8m", 0.1644, 0.3415, 0], ["Cu", "2a", 0, 0, 0.25], ["P", "2c", 0.5, 0.5, 0.25]], "relaxed_in": "r²SCAN", "starting_structure": "a calculated one from the Alexandria database"}, "ground_state": {"method": "r²SCAN", "program": "dft", "energy_above_hull_meV_per_atom": 69, "magnetic_order": "none"}, "notes_on_the_results": {"notes": ["By Löwdin's projections, Cu's d orbitals hold 9.54 electrons, and dxy + dx²−y² − (dxz + dyz)/2 − dz² is −0.05, with z along the axis of Vzz. These counts move charge from anions to cations, so they compare only between sites with like neighbours, and to about 0.03 electron. A positive imbalance makes Vzz more positive, but uneven p orbitals, which aren't counted, often outweigh it.", "At Ta and P, a coarser mesh of k-points may change the gradient by up to a quarter, or by 0.04 × 10²¹ V/m² where it is small."]}, "run_times": {"this_property": ["r²SCAN single point with electric field gradients (12 atoms, 1,008 k-points): 16 s on 16 vCPUs (Intel Xeon).", "r²SCAN single point with electric field gradients (12 atoms, 448 k-points): 23 s on 4 vCPUs (Intel Xeon).", "r²SCAN single point (12 atoms, 448 k-points): 39 s on 4 vCPUs (Intel Xeon).", "Together these used 8.4 vCPU-minutes."]}}